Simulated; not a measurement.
{"formula": "Ag2Au6Zn3", "space_group": "C2/m", "property": "orbital make-up of the electronic states", "method": {"name": "r²SCAN, with Löwdin's projections of the states", "program": "our DFT code", "known_error": "In our tests on 61 crystals, our DFT code and VASP agreed within 0.05 eV on a centre and 1 point on a share nine times in ten, but another choice of orbitals often changes a share by 10 to 60% of itself, and typically moves a centre by 0.1 eV, or by 0.3 for an early metal's d and 0.7 for a metal's p."}, "notes": ["Our DFT code projects the states on free atoms' orbitals, made orthogonal by Löwdin's method, and our own script averages over energy, so counts and shares are approximate.", "A shell's centre is the mean energy of the middle 80% of its filled states, over all its element's atoms, and its marks are the means around their 10% and 90% points. Its count includes its share of the bonds, so a formally empty shell has one too.", "In our tests against measurement (in arXiv:1505.05245 and arXiv:2007.11150), r²SCAN put the d states of Zn and Cd 1.6 to 3.2 eV too high.", "Energies are from the Fermi level, and states are counted down to −12 eV, or −17 for Zn 3d. A shell may have gaps between its marks, so its centre is a mean and needn't be a level. Weight in a distant band can pull a mark far out, and the centre too.", "Densities of states are of both spins, and are converged to about 5%, except beside narrow peaks and in dips. Those at the Fermi level are averaged over about 0.1 eV, so beside a steep edge they take in its tail.", "These states are calculated without spin–orbit coupling, which would split Au 5d."], "caution": "Some of these results are doubtful; see the notes after them.", "structure": {"cell": {"a": 9.6, "b": 3.656, "c": 10.772, "beta": 106}, "sites": [["Ag", "4i", 0.1929, 0, 0.2775], ["Au", "4i", 0.2927, 0, 0.9162], ["Au", "4i", 0.372, 0, 0.5433], ["Au", "4i", 0.4523, 0, 0.1875], ["Zn", "2a", 0, 0, 0], ["Zn", "4i", 0.0879, 0, 0.636]], "relaxed_in": "r²SCAN", "starting_structure": "a calculated one from the Alexandria database"}, "values": {"filled_shells": {"Ag 4d": {"electrons_per_atom": 9.9, "centre_eV": -4.92, "lower_mark_eV": -6.5, "upper_mark_eV": -3.3}, "Au 5d": {"electrons_per_atom": 9.8, "centre_eV": -4.68, "lower_mark_eV": -6.6, "upper_mark_eV": -3.0}, "Zn 3d": {"electrons_per_atom": 10.0, "centre_eV": -7.74, "lower_mark_eV": -8.0, "upper_mark_eV": -6.7}}, "states_at_the_fermi_level_per_eV_per_atom": 0.25, "mean_states_per_eV_per_atom_in_ranges_from_the_fermi_level": {"−1.5 to 0 eV": 0.27, "−0.3 to 0 eV": 0.25, "0 to 0.3 eV": 0.25, "0 to 1.5 eV": 0.24}, "shares_at_the_fermi_level_percent": {"Au 5d": 13, "Ag 4d": 3, "Zn 3d": 1, "the rest": 83}, "states_at_the_fermi_level_per_eV_per_atom_of_its_element": {"Ag 4d": 0.043, "Au 5d": 0.059, "Zn 3d": 0.005}}, "ground_state": {"method": "r²SCAN", "program": "our DFT code", "energy_above_hull_meV_per_atom": 26, "magnetic_order": "none"}, "notes_on_the_results": {"notes": ["Within 1.5 eV of the Fermi level the density of states, per eV and atom and averaged over about 0.1 eV, is highest (0.29) at −0.80 eV. Within 1.5 eV of the Fermi level it is lowest (0.23) at +0.90 eV.", "The rest of the states lies in shells that aren't named, such as most elements' outer s, or in no orbital, as between the atoms. At the Fermi level it is so large that the named shells are a poor description. Most metals' empty p shells aren't projected on, so their neighbours' counts and shares take in part of that weight."]}, "run_times": {"this_property": ["Our DFT code, r²SCAN single point with density of states (11 atoms, 11×11×11 k-mesh, 20×20×20 k-mesh for the density of states): 3.8 min on 16 vCPUs (AMD EPYC)."]}}